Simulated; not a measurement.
{"formula": "YPSe3S", "space_group": "P-1", "property": "point defect", "of": {"defect": "N on S's site"}, "method": {"name": "HSE06 supercell at one k-point, with the atoms held where r²SCAN+rVV10 left them after a search in PBEsol, and corrected for its size", "program": "VASP 6.6.1, with our DFT code for the band gap and the permittivities, and pydefect 0.10.1 for the correction", "known_error": "Only two deep acceptors' levels were checked, which were 0.06 and 0.13 eV deeper than measured; it binds localised holes less deeply than our study in r²SCAN, by up to 2 eV in the widest gaps."}, "notes": ["Charges from +1 to −1 were calculated, in a supercell of 48 atoms whose images lie 11.0 Å apart. There, at one mean-value k-point, away from Γ, VASP relaxed ten defect structures with PBEsol, and then, with r²SCAN+rVV10, the best at each charge that the defect held. A relaxation stops, often at its first step in the second functional, once it is predicted to gain under 4 meV more in the first or 8 meV in the second, and that gain is counted. One that runs out of steps may have up to 50 meV left. The size correction (after Kumagai and Oba) uses a static permittivity of 5.5 to 10.8 by axis.", "Only the nearest neighbours are listed, so longer bonds may be left out.", "The remaining notes are on the crystal's structure and ground state.", "The gap in r²SCAN+rVV10 is typically 20 to 30% too narrow, by our tests."], "caution": "Some of these results are doubtful; see the notes after them.", "values": {"host_band_gap_eV": 2.15, "stable_charges": [1, -1], "further_charges_may_be_stable": true, "transition_levels": [{"charges": "+1/-1", "above_valence_band_eV": 0.68, "below_conduction_band_eV": 1.47}]}, "structure": {"cell": {"a": 6.664, "b": 6.819, "c": 7.162, "alpha": 84.92, "beta": 88.39, "gamma": 80.21}, "sites": [["Y", "2i", 0.2122, 0.1963, 0.0662], ["P", "2i", 0.3076, 0.7704, 0.7986], ["Se", "2i", 0.0753, 0.0421, 0.7341], ["Se", "2i", 0.1225, 0.533, 0.7679], ["Se", "2i", 0.4276, 0.2614, 0.3846], ["S", "2i", 0.3949, 0.7772, 0.0727]], "relaxed_in": "r²SCAN+rVV10", "starting_structure": "a calculated one from the Open Quantum Materials Database"}, "ground_state": {"method": "r²SCAN+rVV10", "program": "our DFT code", "energy_above_hull_meV_per_atom": 15, "magnetic_order": "none"}, "notes_on_the_results": {"notes": ["VASP then ran HSE06 on four of the defect's structures and on the perfect cell, with the atoms held. Those are the states that were stable in r²SCAN or might become so, and the hybrid hasn't tested any other charge. The valence-band top is the perfect cell's highest level, moved by r²SCAN's step from its k-point to the true top, and the gap of 2.1 eV is HSE06's by our DFT code.", "As the Fermi level rises through the gap, the defect's charge goes from +1 to −1. (+1/−1) lies 0.68 eV above the valence-band top and 1.47 eV below the conduction-band bottom. It takes more than one electron at once, but there the charge 0 lies 0.00 eV higher, so near that a negative U isn't shown.", "Counting from the valence-band top, the study from r²SCAN+rVV10's energies, in the same gap, has (+1/0) unsettled at 0.38 eV; (0/−1) at 0.94 eV. That study's energy at a charge of 0 isn't plain r²SCAN's, whose self-interaction tends to spread a carrier. The trapped hole's energy is taken from its orbital, as calculated in the same structure without that carrier.", "At a charge of −1, it has 1 P at 1.59 Å and 2 Y at 2.24 Å, where S had 1 P at 2.07 Å and 2 Y at 2.80 to 2.91 Å, and lies 1.0 Å off the site, and one Se atom has moved 0.7 Å towards the defect's site. At a charge of +1, it has 1 P at 1.58 Å and 2 Y at 2.25 to 2.36 Å, where S had 1 P at 2.07 Å and 2 Y at 2.80 to 2.91 Å, and lies 1.1 Å off the site, and one Se atom has moved 0.9 Å off its site, and two Se have formed a bond of 2.40 Å.", "With self-interaction taken out, the study in r²SCAN traps a hole 0.94 eV from the valence-band top, at a charge of 0. Methods can differ by half an eV or more on such a carrier, even on one structure.", "At a charge of +1 at least one starting structure didn't settle, or rearranged the whole cell, and is left out.", "The remaining notes are on the crystal's structure and ground state.", "Another structure of this formula, one from OQMD in space group P-1 too but with its atoms arranged differently, lies 13 meV per atom below the crystal."]}, "run_times": {"this_property": ["Our DFT code, r²SCAN single point (12 atoms, 36 k-points): 11 s on 4 vCPUs (AMD EPYC).", "Our DFT code, r²SCAN single point (12 atoms, 140 k-points): 12 s on 16 vCPUs (AMD EPYC).", "Our DFT code, r²SCAN single point with band energies, 2 runs (12 atoms, 36 k-points): 9 s (bands at 66 k-points) and 17 s (bands at 126 k-points) on 16 vCPUs (AMD EPYC).", "Our DFT code, r²SCAN single point with band energies, 3 runs (12 atoms): from 16 s (60 k-points, bands at 4 k-points) to 18 s (36 k-points, bands at 15 k-points) on 4 vCPUs (AMD EPYC), summing to 51 s.", "Our DFT code, HSE06 single point with band energies (12 atoms, 36 k-points, bands at 5 k-points): 3.5 min on 16 vCPUs (AMD EPYC).", "Our DFT code, r²SCAN DFPT Γ-point phonons, permittivity and Born charges with their ground state (12 atoms, 48 k-points, further k-points of its own for the field's response): 71 s on 16 vCPUs (Intel Xeon).", "pydefect, finite-size charge corrections, 14 runs: 2 to 3 s each on 4 vCPUs (AMD EPYC), summing to 41 s.", "Its runs, timed or not, include those on the perfect crystal, and the semilocal search for the defect's structures."]}}